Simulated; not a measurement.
{"material": "amorphous Ge₃₁Te₅₀Se₁₉", "nominal_atomic_percent": {"Ge": 31.0, "Se": 19.0, "Te": 50.0}, "how_its_cells_were_made": "A learned potential (a NEP) cooled 6 melts of about 100 atoms (starting temperature 1200 K) at 0.7 K/ps, under 0.3 GPa, and another, PET-MAD, annealed them. VASP, in r²SCAN+rVV10 without spin, then relaxed each glass's atoms and volume at 0 K. The melts were cooled under a load, which was chosen to bring six trial glasses near their measured densities. So fast a quench leaves more disorder than a real glass has, and the composition may really crystallise or unmix.", "cell": "Number 1 of 6. One cell's values scatter about the glass's.", "atoms_in_the_cell": {"Ge": 31, "Se": 19, "Te": 50}, "structure": {"method": "A learned potential's quench, last relaxed in r²SCAN+rVV10 by our DFT code.", "cubic_cell_side_angstrom": 14.847, "positions_angstrom": {"Ge": [[0.56, 1.61, 10.72], [6.0, 5.89, 13.33], [12.23, 7.18, 13.78], [1.62, 11.35, 6.26], [3.71, 2.87, 13.8], [1.38, 2.21, 14.49], [1.58, 1.64, 7.03], [14.68, 5.44, 10.39], [6.84, 7.78, 8.79], [10.92, 13.54, 7.36], [14.4, 13.7, 8.46], [9.96, 7.44, 1.63], [0.23, 7.38, 6.84], [8.8, 10.63, 6.91], [8.93, 13.13, 4.25], [4.67, 11.29, 3.08], [0.83, 8.93, 11.32], [1.71, 13.44, 3.51], [13.09, 1.64, 2.66], [6.14, 3.49, 2.28], [2.03, 12.43, 12.17], [3.27, 9.43, 14.23], [0.71, 9.59, 3.1], [9.15, 12.26, 10.36], [11.27, 10.66, 2.1], [9.54, 3.23, 3.61], [1.97, 2.92, 3.49], [8.24, 2.51, 12.52], [4.91, 9.28, 10.76], [4.64, 7.55, 2.16], [12.09, 9.69, 13.95]], "Se": [[11.11, 11.24, 6.86], [1.2, 14.74, 0.2], [10.79, 8.88, 3.54], [14.82, 11.92, 4.51], [4.59, 4.7, 0.18], [7.17, 8.51, 11.06], [0.61, 1.47, 4.84], [1.79, 14.25, 7.84], [7.48, 2.29, 4.36], [13.39, 10.51, 0.96], [7.89, 11.05, 4.77], [12.95, 14.64, 6.82], [9.26, 14.65, 6.07], [5.21, 9.1, 3.88], [10.62, 13.99, 9.66], [1.03, 10.47, 13.41], [6.32, 5.46, 8.99], [6.41, 12.14, 1.66], [4.8, 8.97, 8.39]], "Te": [[6.99, 14.28, 2.96], [14.46, 11.1, 8.51], [3.97, 2.7, 6.85], [11.3, 13.01, 3.19], [4.0, 12.73, 5.11], [8.77, 5.71, 3.38], [7.45, 1.45, 0.05], [3.29, 7.64, 12.02], [7.3, 11.9, 8.59], [3.62, 3.74, 11.35], [2.19, 7.58, 1.24], [8.05, 13.37, 12.45], [8.59, 2.46, 8.14], [8.75, 8.02, 7.07], [5.08, 5.55, 3.91], [10.85, 1.78, 12.96], [2.11, 8.67, 5.45], [12.38, 6.18, 9.17], [9.35, 4.43, 10.06], [10.63, 2.07, 1.58], [14.57, 3.06, 12.69], [4.01, 1.72, 2.5], [10.52, 13.75, 13.6], [11.21, 3.07, 5.65], [14.03, 14.31, 10.98], [6.6, 1.23, 9.69], [10.38, 9.94, 10.7], [14.73, 2.96, 8.57], [12.85, 10.69, 11.65], [12.79, 8.35, 7.55], [13.57, 14.52, 0.81], [14.67, 6.83, 12.95], [2.22, 11.29, 9.72], [12.26, 6.06, 1.22], [14.4, 5.03, 5.81], [9.78, 10.71, 14.73], [4.73, 11.66, 11.76], [0.16, 3.51, 1.6], [5.4, 0.4, 7.35], [6.35, 7.96, 0.26], [8.58, 4.75, 14.06], [11.56, 2.76, 10.35], [1.63, 6.83, 8.95], [11.8, 5.66, 4.93], [3.1, 1.1, 10.83], [2.44, 11.32, 1.76], [5.07, 0.63, 13.72], [2.3, 5.32, 4.5], [9.99, 6.52, 12.36], [7.04, 4.33, 6.73]]}}, "density": {"method": "The volume that VASP's r²SCAN+rVV10 gave after the learned potential's quench.", "known_error": "It was about 4% under the measured density in 32 chalcogenide glasses and films.", "g_per_cm3": 5.14}, "thermal_conductivity": {"method": "Calculated by the harmonic theory of Allen and Feldman, in r²SCAN+rVV10 without spin, by our plane-wave PAW DFT code. That relaxed the cell's atoms again at its volume, to 0.003 eV/Å, and found its force constants by perturbation theory, at 300 eV and Γ. They were interpolated to 4×4×4 wavevectors, with the long-ranged forces of the Born charges. A mode's diffusivity sums its couplings to the others by the heat flux, and we gave that sum's delta function a Gaussian's standard deviation of 0.31 meV, which is four spacings of the lower half of the modes. The modes have Bose–Einstein statistics, and the structure is frozen at every temperature. Anharmonicity, the long free paths of sound waves, any electrons' heat and a film's interfaces are left out.", "known_error": "It usually reads low, and it failed its check on changes. For about 35 chalcogenide glasses and films at room temperature, it gave a median of about 0.75 of the measured value, and 0.6 to 1.15 for eight in ten. Most bulk selenides read about 0.7, as did Ge₂Sb₂Te₅, the best-measured film, while one laboratory's films and two Te-rich glasses mostly read high. It followed the changes among bulk Ge–Ga–Se glasses, but among like tellurides it did worse than assuming none. Other temperatures are unchecked, and many such glasses soften or crystallise below 600 K.", "at_300_k_w_per_m_k": 0.141, "along_x_y_and_z_at_300_k_w_per_m_k": [0.139, 0.133, 0.152], "by_temperature_w_per_m_k": {"100 K": 0.132, "150 K": 0.138, "200 K": 0.14, "250 K": 0.141, "300 K": 0.141, "400 K": 0.142, "500 K": 0.142, "600 K": 0.142}}, "dielectric_response": {"method": "Perturbation theory in r²SCAN+rVV10 by our DFT code, on one shifted k-point, with the ions' part from the harmonic modes at Γ. One soft mode can dominate that part in a cell.", "known_error": "These weren't checked against measurements, and defect levels in a quenched cell's gap can inflate them. In 99 chalcogenide cells the electronic constant was a median 6% above that of a method in VASP, and the static one 9%. In this cell, the program warned that the k-points may be too few for this response.", "electronic_dielectric_constant": 13.0, "static_dielectric_constant": 24.8, "mean_born_charges_e": {"Ge": 2.36, "Se": -1.99, "Te": -0.71}}, "run_times": ["r²SCAN+rVV10 relaxation, perturbation theory with a field and Allen–Feldman sums in our DFT code (100 atoms): 3,148 s on 16 vCPUs (AMD EPYC)."]}